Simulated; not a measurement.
{"property": "capture of carriers at a defect's level", "host": "Hf₀.₅Zr₀.₅O₂ in hafnia's polar orthorhombic form, with Hf and Zr in alternate (001) planes", "formula": "HfZrO4", "space_group": "Pc", "defect": "Al on a site of Hf next to Mg on a site of Hf", "symbol": "Al_Hf–Mg_Hf", "level": "(-2/-3)", "series": ["Capture at the levels of Al_Hf–Mg_Hf in Hf₀.₅Zr₀.₅O₂ in hafnia's polar orthorhombic form, with Hf and Zr in alternate (001) planes", "Capture at the (-2/-3) level of Al_Hf in Hf₀.₅Zr₀.₅O₂ in hafnia's polar orthorhombic form, with Hf and Zr in alternate (001) planes, alone and with a neighbouring defect", "Capture at the (-2/-3) level of Mg_Hf in Hf₀.₅Zr₀.₅O₂ in hafnia's polar orthorhombic form, with Hf and Zr in alternate (001) planes, alone and with a neighbouring defect"], "method": "Every value is calculated by DFT, and not measured, in our plane-wave PAW DFT code. Each is under its method's name: the screened hybrid HSE06; DD-r²SCAN, which is r²SCAN with a share of 1/ε∞ = 0.205 of unscreened exact exchange; the middle-range hybrid HISS; or plain r²SCAN, whose gap is too narrow. The cell has 144 sites, on r²SCAN's lattice, with one mean-value k-point and smooth cutoffs centred on 510 eV (HSE06 and HISS) and 540 eV (DD-r²SCAN and r²SCAN). Each charge's start came from a search of many sites, shapes and spins in r²SCAN and HSE06, on an earlier build. HSE06 relaxed those starts. To find two states that a downhill path joins, one charge's structure is then given the other charge and relaxed. Each method relaxed both states at those spins, and followed each along the line through the minima, with closed shells kept unpolarised. Lower electronic states were searched for at both minima's structures, and not at the other points. The points take a looser SCF tolerance than the default, which moved a test's energy by under 0.2 meV. Where the carrier leaves its orbital on the defect, the difference of the two curves is extended as a straight line. Levels have Kumagai and Oba's correction (Phys. Rev. B 89, 195205), and count from that method's own band edges. The ions beyond the cell are added, as a second vibration that a point charge displaces, to the relaxation energies, Huang–Rhys factors, light, barriers and cross-sections. Cross-sections follow Alkauskas, Yan and Van de Walle (Phys. Rev. B 90, 075202), on each method's anharmonic curves. All take HSE06's electron–phonon coupling with the bands within 26 meV of the edge, uncorrected for the cell's charge, and a point charge's Sommerfeld factor at HSE06's harmonic mean mass. That analysis is by our own code. There is no spin–orbit coupling, dispersion term, vibrational entropy or narrowing of the gap by vibrations.", "lab_check": {"result": "This kind missed most of the marks that were set before it was compared with measurements. Only its levels passed. The figures are HSE06's, mostly for Si, Ge and GaN, and no gate oxide or silicon nitride was checked.", "levels": "Passed in HSE06 and DD-r²SCAN, and missed in the other two. 55 of 57 were found, and missed by 0.13 eV on average (10% of the gap), and by up to 0.67. DD-r²SCAN's missed by 0.13, HISS's by 0.18 and r²SCAN's by 0.28. Differences within a host missed by 0.14 eV, which is 90% of their mean size, though those over 0.2 eV had the right sign in 93% of pairs. The only three in oxides (Ga₂O₃ and ZnO) were all about 0.4 eV too shallow (34 to 71% of their depth). HSE06's gaps of GaN and AlN are 8% too narrow, and the other hybrids' 5 to 16% too wide. Oxides' gaps may be further off.", "relaxation_energies": "Missed. 20 were too large by 0.17 eV on average (53% of the measured mean), as an offset and not a factor, and the other hybrids' were larger still. In GaN about 0.07 eV of that comes from how the measured ones are defined. Changes within a host were good to 28%, and those over 0.1 eV had the right sign in 96% of pairs. Ten phonon energies were 37% too low, largely as they leave out the ions beyond the cell.", "light": "Missed. All 16 energies were too low, by 0.45 eV on average (17%; DD-r²SCAN's missed by 12% and HISS's by 11%) and by up to 1.3 in ZnO, though changes over 0.2 eV within a host all had the right sign. Ten widths in GaN were within 11% on average, but their order was unreliable.", "cross_sections": "Missed badly. 30 of 44 got a value. The 16 that release under three times their relaxation energy were off by a median factor of 10, and by up to 10⁵. The other 14 were off by a median factor of about 6,000, and by up to 10¹⁰ or more, nearly all too low, as were all 7 at attractive centres.", "barriers": "Missed. The cross-sections' own had a value for only 11, which missed by 0.02 eV on average, or as much as their size. Of the 16 classical barriers on the curves, 8 were under 0.1 eV, and the rest were 0.12 to 2.3 eV. So a high barrier or a small cross-section here doesn't show that the real capture is slow."}, "known_error": "A random sample, of 69 levels of 25 defects, was repeated in HSE06 in a cell about twice as large, at one k-point. In gaps over 2 eV the levels moved by 0.3% of the gap on average, the relaxation energies by 1.5% of their mean and the barriers by 5% of theirs. In narrower gaps those were 1.3%, 7% and 27%, the last mostly in a few cases. Cross-sections typically moved under twofold, but at worst by over 10⁵ (in Ge). By the later, fuller set of those repeats, about one in nine distances between the minima, and one in seven Huang–Rhys factors, moved by 10% or more. Searching 26 crossings in all coordinates changed their barriers by about 20% of their mean, and lowered 5 by over 0.1 eV. In a small cell, VASP's HSE06 repeated 172 sums of the two relaxation energies to 0.3% of their mean in the wider gaps, and to 0.5% in the narrower. In one more it ended in another electronic state, and was 55% higher. A barrier that rests on an extended curve is rough. Searching 61 defects again, with three times the random moves, found a lower state at 7 of their 183 stable charges (4%).", "definitions": "Q is the mass-weighted distance along the straight line from the higher charge's minimum (x = 0) to the lower's (x = 1). A charge's relaxation energy is its energy at the other's structure above its own minimum. Its phonon energy is from the cell's curvature along Q about that minimum, and its Huang–Rhys factor counts the phonons in its relaxation. A barrier on the curves is the least classical energy at which the two states meet, with the carrier at its band's edge. Tunnelling or a crossing off the line can make a real activation energy far lower, and a repulsive centre's field adds to it. Marcus's is (released − λ)²/4λ, for the mean relaxation energy λ, where the two are within twofold. A capture is inverted if it releases more than the final charge's relaxation energy. Light's energies are vertical ones, between the level and that band's edge. They're given where they lie in the gap and both charges keep the carrier on the defect, and don't show that it glows. A width is at half height, for a Gaussian. It takes one vibration along the line for all those in the cell, and so is narrower than they would give wherever soft and stiff ones both take part. A cross-section is for direct capture by many phonons alone, into one final structure, and is the coefficient over √(3kT/m), with the density-of-states mass. It leaves out capture through excited or hydrogen-like states, other vibrations, Auger capture and light, so a real one can be far larger. The carrier is taken to be in its band, though many oxides trap holes by themselves. A host's atom between the sites, with an empty site beside it, has sometimes just swung aside by about 1 Å, with its bonds whole. A small v is a vacancy.", "notes_with_values_in_HSE06_unless_they_name_another_method": ["In this host HSE06 traps a hole with no defect, about 0.35 eV from its band's edge. So a defect binds one only by as much as its level is deeper than that.", "Some of these results are doubtful; see the notes after them."], "band_gap_eV": {"HSE06": 5.62, "DD-r²SCAN": 6.33, "HISS": 6.49, "r²SCAN": 4.47}, "level_above_valence_band_eV": {"HSE06": 1.62, "DD-r²SCAN": 2.05, "HISS": 2.21, "r²SCAN": 0.93}, "distance_between_the_minima_u½Å": {"HSE06": 3.45, "DD-r²SCAN": 3.51, "HISS": 3.56, "r²SCAN": 3.07}, "longest_move_of_an_atom_Å": {"HSE06": 0.26, "DD-r²SCAN": 0.25, "HISS": 0.25, "r²SCAN": 0.24}, "part_of_each_relaxation_energy_from_ions_beyond_the_cell_eV": 0.29, "states": [{"charge": -2, "net_spin_μB": 1, "structure_in_HSE06": "One Al lies 0.35 Å from a 7-fold site of Hf, with 6 O at 1.88 to 2.02 Å. One Mg lies on a 7-fold site of Hf, with 6 O at 2.04 to 2.46 Å. Those two atoms are 4.03 Å apart.", "relaxation_is_a_rough_one_from_an_extended_curve_in": "r²SCAN", "relaxation_energy_eV": {"HSE06": 1.4, "DD-r²SCAN": 1.53, "HISS": 1.73, "r²SCAN": 1.24}, "phonon_energy_meV": {"HSE06": 31, "DD-r²SCAN": 31, "HISS": 32, "r²SCAN": 31}, "Huang_Rhys_factor": {"HSE06": 39.0, "DD-r²SCAN": 43.0, "HISS": 48.0, "r²SCAN": 34.0}}, {"charge": -3, "net_spin_μB": 0, "structure_in_HSE06": "One Al lies on a 7-fold site of Hf, with 6 O at 1.87 to 2.11 Å. One Mg lies on a 7-fold site of Hf, with 7 O at 2.05 to 2.65 Å. Those two atoms are 3.68 Å apart.", "relaxation_energy_eV": {"HSE06": 1.78, "DD-r²SCAN": 1.79, "HISS": 1.86, "r²SCAN": 1.56}, "phonon_energy_meV": {"HSE06": 34, "DD-r²SCAN": 34, "HISS": 35, "r²SCAN": 35}, "Huang_Rhys_factor": {"HSE06": 47.0, "DD-r²SCAN": 47.0, "HISS": 49.0, "r²SCAN": 40.0}}], "electron_capture": {"reaction": "Al_Hf–Mg_Hf(-2) + e⁻ → Al_Hf–Mg_Hf(-3)", "centre": "repulsive", "energy_released_eV": {"HSE06": 3.99, "DD-r²SCAN": 4.28, "HISS": 4.28, "r²SCAN": 3.54}, "Marcus's_barrier_eV": {"HSE06": 0.91, "DD-r²SCAN": 1.03, "HISS": 0.86, "r²SCAN": 0.82}, "emitted_light_eV": {"HSE06": 2.22, "DD-r²SCAN": 2.49, "HISS": 2.42, "r²SCAN": 1.98}, "its_width_at_0_K_eV": {"HSE06": 0.63, "DD-r²SCAN": 0.62, "HISS": 0.62, "r²SCAN": 0.62}, "absorbed_light_that_frees_the_carrier_eV": {"HSE06": 5.4, "DD-r²SCAN": 5.81, "HISS": 6.02}, "direct_multiphonon_cross_section_at_300_K_cm²": {"HSE06": "under 1e-24", "DD-r²SCAN": "under 1e-24", "HISS": "under 1e-24", "r²SCAN": "under 1e-24"}, "in_HSE06": {"coupling_eV_per_u½Å": 0.0082, "coupling_taken_at": "Al_Hf–Mg_Hf(-3)", "Sommerfeld_factor_at_300_K": 0.0004}}, "hole_capture": {"reaction": "Al_Hf–Mg_Hf(-3) + h⁺ → Al_Hf–Mg_Hf(-2)", "centre": "attractive", "energy_released_eV": {"HSE06": 1.62, "DD-r²SCAN": 2.05, "HISS": 2.21, "r²SCAN": 0.93}, "barrier_rests_on_an_extended_curve_in": "HSE06, DD-r²SCAN, HISS and r²SCAN", "barrier_on_the_curves_eV": {"HSE06": 0.02, "DD-r²SCAN": 0.08, "HISS": 0.05, "r²SCAN": 0.02}, "Marcus's_barrier_eV": {"HSE06": 0.0, "DD-r²SCAN": 0.02, "HISS": 0.02, "r²SCAN": 0.04}, "emitted_light_eV": {"HSE06": 0.22, "DD-r²SCAN": 0.52, "HISS": 0.48}, "absorbed_light_that_frees_the_carrier_eV": {"HSE06": 3.4, "DD-r²SCAN": 3.85, "HISS": 4.08, "r²SCAN": 2.49}, "doubts_on_the_cross_section": "A value over 1.7e-14 cm² passes what s-wave scattering allows at 300 K, so it only shows that the capture is very fast.", "direct_multiphonon_cross_section_at_300_K_cm²": {"HSE06": 1.4e-12, "DD-r²SCAN": 2.9e-13, "HISS": 5.7e-13, "r²SCAN": 6.8e-13}, "its_range_among_the_hybrids_in_decades": 0.7, "in_HSE06": {"coupling_eV_per_u½Å": 0.044, "coupling_taken_at": "Al_Hf–Mg_Hf(-2)", "Sommerfeld_factor_at_300_K": 27.0, "coefficient_at_300_K_cm³_per_s": 1.1e-05, "cross_section_cm²": {"150 K": 2.7e-12, "450 K": 9.8e-13}, "its_activation_energy_near_300_K_eV": -0.02}}, "agreement_between_methods": {"the_level_lies": {"in the gap's lower half": "HSE06, DD-r²SCAN, HISS and r²SCAN"}, "the_lower_barrier_on_the_curves_is": {"the hole's": "HSE06, DD-r²SCAN, HISS and r²SCAN"}, "the_electron's_capture_is": {"inverted": "HSE06, DD-r²SCAN, HISS and r²SCAN"}, "the_hole's_capture_is": {"inverted": "HSE06, DD-r²SCAN and HISS", "not inverted": "r²SCAN"}, "range_of_λ_among_the_hybrids_as_percent_of_its_mean": 13}, "atoms_in_HSE06": {"orbital_that_takes_the_carrier": "By Löwdin's projections at x = 0.5 and one k-point, which can make like atoms differ, it has 62% on O1 (mostly p) and 19% on O5 (mostly p), and 2% on the half of the atoms that is furthest from the defect.", "bonds_and_near_distances_that_change_most_Å_from_-2_to_-3": ["O1–Mg1 2.696 → 2.278", "O1–O5 2.27 → 2.61", "O14–Zr1 2.273 → 2.564", "Zr1–O1 2.275 → 2.015", "O12–Mg1 2.458 → 2.651", "O4–Al1 1.940 → 2.111", "Zr1–O13 2.120 → 2.260"], "columns": "atom | place at x = 0, in Å from the defect's middle | move to x = 1, in Å | moments at x = 0 and 1, in μB | Bader charges likewise", "nearest_atoms": ["Al1 | 1.47 -1.37 0.05 | -0.07 0.16 -0.11 | 0.01 0.00 | 2.59 2.58", "Mg1 | -1.47 1.37 -0.05 | 0.14 -0.12 -0.01 | 0.01 0.00 | 1.77 1.77", "O1 | 0.65 -0.03 -0.96 | -0.24 0.10 0.00 | 0.71 0.00 | -1.00 -1.50", "O2 | 1.78 -0.34 1.63 | 0.00 0.04 -0.07 | 0.00 0.00 | -1.46 -1.47", "O3 | 0.00 -2.30 0.91 | -0.03 0.03 -0.01 | 0.00 0.00 | -1.47 -1.46", "O4 | 2.54 -2.62 1.08 | -0.02 0.01 -0.02 | 0.00 0.00 | -1.46 -1.43", "O5 | 2.90 -0.29 -0.85 | 0.09 -0.01 -0.02 | 0.20 0.00 | -1.33 -1.45", "O6 | 2.18 -2.61 -1.38 | -0.05 0.06 -0.02 | 0.00 0.00 | -1.46 -1.46", "O7 | -2.25 -0.30 -0.93 | -0.10 0.01 0.00 | 0.03 0.00 | -1.42 -1.41", "O8 | -2.84 2.39 1.07 | 0.03 -0.02 -0.03 | 0.00 0.00 | -1.42 -1.41", "O9 | -0.85 0.38 1.70 | -0.01 0.00 0.06 | 0.00 0.00 | -1.38 -1.38", "O10 | -0.33 2.60 -1.44 | -0.01 0.07 0.02 | 0.00 0.00 | -1.44 -1.44", "O11 | -0.14 2.77 1.12 | 0.03 -0.02 0.01 | 0.00 0.00 | -1.40 -1.40", "O12 | -3.10 2.48 -1.53 | -0.02 0.02 -0.04 | 0.00 0.00 | -1.37 -1.36", "Zr1 | 0.91 1.37 -2.74 | -0.07 -0.14 0.18 | 0.00 0.00 | 2.74 2.73", "O13 | -0.12 2.73 -4.00 | -0.01 -0.03 0.02 | 0.00 0.00 | -1.39 -1.41", "O14 | 2.50 2.39 -4.00 | 0.06 0.05 -0.03 | 0.00 0.00 | -1.39 -1.38"]}, "curves_in_HSE06": {"columns": "x | Q in u½Å | the cell's energy in eV above its own minimum, of Al_Hf–Mg_Hf(-2) | of Al_Hf–Mg_Hf(-3). Brackets mark a point that the curve leaves out, as one charge's electrons are changing their state there or before it, and a dash one that wasn't obtained.", "points": ["-1.22 | -4.22 | 2.630 | (7.347)", "-0.93 | -3.20 | 1.424 | 5.507", "-0.63 | -2.17 | 0.621 | 3.917", "-0.33 | -1.12 | 0.157 | 2.593", "0.00 | 0.00 | 0.000 | 1.490", "0.25 | 0.86 | 0.084 | 0.851", "0.50 | 1.72 | 0.321 | 0.387", "0.75 | 2.58 | 0.685 | 0.100", "1.00 | 3.45 | 1.115 | 0.000", "1.30 | 4.48 | (1.494) | 0.155", "1.58 | 5.45 | – | 0.622", "1.85 | 6.39 | – | 1.427", "2.12 | 7.31 | – | 2.634"]}, "host_crystal": {"primitive_cell_Å": ["0.0000 5.0511 0.0000", "-0.0077 0.0000 5.0781", "5.2654 0.0000 -0.0080"], "supercell_matrix": [[-2, 1, -1], [1, -2, -1], [-1, -2, 1]], "nearest_image_Å": 12.5, "means_over_directions_in_r²SCAN": {"optical_permittivity": 4.88, "static_permittivity": 23.6, "mean_longitudinal_optical_phonon_meV": 83}, "masses_of_one_band_and_valley_in_HSE06": {"electron": {"density_of_states": 1.8, "harmonic_mean": 1.8}, "hole": {"density_of_states": 2.5, "harmonic_mean": 1.7}}}, "notes_on_the_results": {"notes_with_values_in_HSE06_unless_they_name_another_method": ["Al_Hf–Mg_Hf(-2) is never the lowest charge (a negative U), by at least 0.24 eV: -1 and -3 are equal at 1.82 eV from the valence band's edge.", "This Al_Hf–Mg_Hf(-3) lies 0.05 eV above the lowest that was found at that charge. The level between the two charges' lowest states is at 1.57 eV from the valence band's edge.", "In the search for starts this pair at -3 lay above its separated parts at every Fermi level, so there it isn't bound, and would last only while they can't move.", "When the lowest Al_Hf–Mg_Hf(-3) was given a hole, it relaxed to a state 0.39 eV above the lowest Al_Hf–Mg_Hf(-2)."]}, "run_times": ["HSE06 relaxation and search for lower electronic states in our DFT code, 4 runs (144 atoms): 29 to 74 s each on one H100.", "HSE06 in our DFT code: both charges' relaxations, the points of both curves, and the searches for lower electronic states (144 atoms): 225 s on one H100.", "HSE06 relaxation of the perfect supercell, and band edges in the primitive cell, in our DFT code (144 atoms): 24 s on one H200.", "HSE06 electron–phonon couplings with the band edges in our DFT code (144 atoms): 162 s on one H100.", "DD-r²SCAN in our DFT code: both charges' relaxations, the points of both curves, and the searches for lower electronic states (144 atoms): 261 s on one H100.", "DD-r²SCAN relaxation of the perfect supercell, and band edges in the primitive cell, in our DFT code (144 atoms): 24 s on one H200.", "HISS in our DFT code: both charges' relaxations, the points of both curves, and the searches for lower electronic states (144 atoms): 307 s on one H100.", "HISS relaxation of the perfect supercell, and band edges in the primitive cell, in our DFT code (144 atoms): 34 s on one H200.", "r²SCAN in our DFT code: both charges' relaxations, the points of both curves, and the searches for lower electronic states (144 atoms): 1,452 s on 32 vCPUs (AMD EPYC 9755).", "r²SCAN relaxation of the perfect supercell, and band edges in the primitive cell, in our DFT code (144 atoms): 17 s on 32 vCPUs (AMD EPYC)."]}